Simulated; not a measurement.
{"formula": "Zn2NF", "space_group": "Pna2_1", "property": "piezoelectric response", "method": {"name": "r²SCAN, from the Berry phases and stresses of strained cells, the Born charges and the vibrations at Γ, at 0 K", "program": "dft", "known_error": "In our tests of r²SCAN on three crystals like wurtzite, d₃₃ was 2 to 20% from the measured one, and a soft crystal's coefficients, or those whose electrons' and atoms' parts largely cancel, can be much further off."}, "notes": ["The coefficients are the independent ones of one domain, in Voigt's notation, with x along a and y in the plane of a and b. e is for a held strain, and d for a free crystal. Both change sign in the inverted crystal.", "The remaining notes are on the crystal's structure and ground state.", "The gap in r²SCAN is typically 20 to 30% too narrow, by our tests."], "caution": "Some of these results are doubtful; see the notes after them.", "values": {"largest_longitudinal_e_C_per_m2": 0.47, "largest_longitudinal_d_pC_per_N": 5.7, "largest_shear_d_pC_per_N": 5.4, "size_of_hydrostatic_d_pC_per_N": 9.1, "largest_longitudinal_g_mV_m_per_N": 97.8, "largest_thickness_coupling_k2_percent": 6.1, "largest_shear_thickness_coupling_k2_percent": null, "largest_clamped_film_e31f_C_per_m2": 0.3, "largest_harvesting_figure_GPa": 1.5, "e_C_per_m2": {"e15": -0.11, "e24": -0.1, "e31": 0.35, "e32": 0.33, "e33": 0.47}, "d_pC_per_N": {"d15": -4.0, "d24": -3.9, "d31": -0.1, "d32": 3.5, "d33": 5.7}, "elastic_constants_GPa": {"C11": 101, "C12": 34.8, "C13": 41.3, "C22": 39.7, "C23": 33.8, "C33": 62.4, "C44": 24.5, "C55": 26.3, "C66": 16.9}}, "structure": {"cell": {"a": 5.866, "b": 7.356, "c": 6.004}, "sites": [["Zn", "4a", 0.0285, 0.0037, 0], ["Zn", "4a", 0.0877, 0.6522, 0.2461], ["N", "4a", 0.0846, 0.1242, 0.7369], ["F", "4a", 0.0782, 0.5373, 0.5702]], "relaxed_in": "r²SCAN", "starting_structure": "a guess, made by putting other elements into another crystal's structure, and relaxing or resizing it with learned potentials"}, "ground_state": {"method": "r²SCAN", "program": "dft", "energy_above_hull_meV_per_atom": 8, "magnetic_order": "none"}, "notes_on_the_results": {"notes": ["The longitudinal e is largest in size along c, at +0.47 C/m². Of that, −0.15 comes from the electrons with the atoms held, and +0.62 from the atoms' shifts, to which the vibration at 90 cm⁻¹ (60% F and 36% Zn, by kinetic energy) gives +0.54.", "A plate's most nearly longitudinal thickness vibration has a coupling k² of up to 6.1%, with the plate's normal along c. Along it, the static permittivity with the cell held is 6.2, and the stiffness against stretching is 62 GPa. A shear thickness vibration's k² is too unsure to count as a result, since a small error in the forces would change it by more than a quarter.", "In a film that its substrate holds in the plane, the transverse coefficient e₃₁,f, which is the charge on its faces for a stretch in the plane, is up to 0.30 C/m² in size, with the film's normal along (x, y, z) = (0.73, 0.00, 0.68). With that normal, e₃₁,f is +0.30 C/m² for a stretch along (x, y, z) = (−0.68, 0.00, 0.73), against +0.14 for one across that. Of the +0.30, −0.03 comes from the electrons with the atoms held, and +0.33 from the atoms' shifts, to which the vibration at 90 cm⁻¹ (60% F and 36% Zn, by kinetic energy) gives +0.23. The harvesting figure e₃₁,f²/ε is up to 1.5 GPa, with the normal along (x, y, z) = (0.00, 0.76, 0.65), where e₃₁,f is 0.29 C/m² in size and the film's relative permittivity is 6.0.", "In size, the largest longitudinal d is 5.7 pC/N, along c. The largest voltage coefficient g of a plate with electrodes on its faces, which is d over the free crystal's permittivity, both along its normal, is 97.8 mV m/N, along c. The largest shear coefficient of any cut is 5.4 pC/N in size, with the field along (x, y, z) = (0.52, 0.00, 0.86), and the shear in a plane that contains the field. The hydrostatic coefficient, which is the polarisation that an equal pressure on all sides gives, is 9.1 pC/N in size. For a field along the polar axis, in whichever sense gives the larger result, the least of the three principal strain coefficients is −0.1 pC/N. That is no further from zero than its error of 0.8 pC/N, so its sign isn't settled.", "Those oversensitive figures came out as follows: the shear k² 1.5%.", "The remaining notes are on the crystal's structure and ground state.", "The crystal lies 8 meV per atom above another structure of this formula, one from our own calculations in space group Pbam."]}, "run_times": {"this_property": ["r²SCAN DFPT Γ-point phonons, permittivity and Born charges with their ground state (16 atoms, 72 k-points, further k-points of its own for the field's response): 60 s on 16 vCPUs (AMD EPYC).", "r²SCAN single point with Berry-phase polarisation, 7 runs (16 atoms, 80 k-points): 21 to 53 s each on 4 vCPUs (Intel Xeon), summing to 3.4 min.", "Together these used 30 vCPU-minutes."]}}